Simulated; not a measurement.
{"formula": "HfMnRu2", "space_group": "P4/mmm", "property": "orbital make-up of the electronic states", "method": {"name": "r²SCAN, with Löwdin's projections of the states", "program": "our DFT code", "known_error": "In our tests on 61 crystals, our DFT code and VASP agreed within 0.05 eV on a centre and 1 point on a share nine times in ten, but another choice of orbitals often changes a share by 10 to 60% of itself, and typically moves a centre by 0.1 eV, or by 0.3 for an early metal's d and 0.7 for a metal's p."}, "notes": ["Our DFT code projects the states on free atoms' orbitals, made orthogonal by Löwdin's method, and our own script averages over energy, so counts and shares are approximate.", "A shell's centre is the mean energy of the middle 80% of its filled states, over all its element's atoms, and its marks are the means around their 10% and 90% points. Its count includes its share of the bonds, so a formally empty shell has one too.", "Energies are from the Fermi level, and states are counted down to −12 eV, or −17 for Hf 5d. A shell may have gaps between its marks, so its centre is a mean and needn't be a level. Weight in a distant band can pull a mark far out, and the centre too.", "Densities of states are of both spins, and are converged to about 5%, except beside narrow peaks and in dips. Those at the Fermi level are averaged over about 0.1 eV, so beside a steep edge they take in its tail.", "The rest of the states lies in shells that aren't named, such as most elements' outer s, or in no orbital, as between the atoms. Most metals' empty p shells aren't projected on, so their neighbours' counts and shares take in part of that weight.", "These states are calculated without spin–orbit coupling, which would split Hf 5d.", "The remaining notes are on the crystal's structure and ground state.", "r²SCAN can give a metal moments that are too large, or that the real one lacks, and can choose the wrong order."], "values": {"filled_shells": {"Hf 5d": {"electrons_per_atom": 2.9, "centre_eV": -2.93, "lower_mark_eV": -4.6, "upper_mark_eV": -0.9}, "Mn 3d": {"electrons_per_atom": 5.5, "centre_eV": -2.84, "lower_mark_eV": -4.4, "upper_mark_eV": -1.0}, "Ru 4d": {"electrons_per_atom": 7.4, "centre_eV": -2.44, "lower_mark_eV": -4.3, "upper_mark_eV": -0.8}}, "states_at_the_fermi_level_per_eV_per_atom": 0.45, "mean_states_per_eV_per_atom_in_ranges_from_the_fermi_level": {"−1.5 to 0 eV": 1.04, "−0.3 to 0 eV": 0.49, "0 to 0.3 eV": 0.48, "0 to 1.5 eV": 0.45}, "shares_at_the_fermi_level_percent": {"Ru 4d": 55, "Mn 3d": 14, "Hf 5d": 11, "the rest": 20}, "states_at_the_fermi_level_per_eV_per_atom_of_its_element": {"Hf 5d": 0.2, "Mn 3d": 0.26, "Ru 4d": 0.5}}, "structure": {"cell": {"a": 4.376, "c": 3.182}, "sites": [["Hf", "1a", 0, 0, 0], ["Mn", "1c", 0.5, 0.5, 0], ["Ru", "2e", 0, 0.5, 0.5]], "relaxed_in": "r²SCAN", "starting_structure": "a calculated one from the Alexandria database"}, "ground_state": {"method": "r²SCAN", "program": "our DFT code", "energy_above_hull_meV_per_atom": 16, "magnetic_order": "ferromagnetic"}, "notes_on_the_results": {"notes": ["Within 1.5 eV of the Fermi level the density of states, per eV and atom and averaged over about 0.1 eV, is highest (1.58) at the lower end of that range. Within 1.5 eV of the Fermi level it is lowest (0.29) at +1.15 eV."]}, "run_times": {"this_property": ["Our DFT code, r²SCAN single point with density of states (4 atoms, 704 k-points, 4,725-point k-mesh for the density of states, spin-polarised): 52 s on 4 vCPUs (AMD EPYC)."]}}